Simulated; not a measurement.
{"molecule": "MoOBr", "what": "The cross section and rate for the ionisation of bromooxomolybdenum by electrons, with its polarisability, in the gas", "formula": "BrMoO", "about": "Each species is calculated as one molecule in vacuum, in its lowest form found. Molecules are chosen to fill series, and some have never been made.", "series": ["The ions of MOBr, in the gas", "The ions of Mo(O)X, in the gas", "The ions of MoOₙBr, in the gas", "The ions of MoOBrₙ, in the gas"], "method": {"structure": "The lowest form found of the neutral, a quartet, from starts that the learned potential OrbMol-v2 proposed. It was relaxed in ωB97X-D3(BJ), in PySCF.", "cross_section": "The binary-encounter-Bethe (BEB) model of Kim and Rudd (Phys. Rev. A 50, 3954), a formula with no fitted constant, on the binding and kinetic energies of Hartree–Fock orbitals from PySCF 2.15.1. Those are in def2-TZVP. The level with the largest share (99%) of the orbital that ωB97X-D3(BJ)'s ion lacks is moved to ωB97M-V's vertical ionisation energy, as is any that lies above that, and the others keep Hartree–Fock's energies, which are often too deep. The rates depend strongly on those levels, so they're rougher than the peak. It's the total over all the ions that a collision gives, but leaves out excitation followed by autoionisation. Orbitals of like energies are listed together. Atoms beyond Ne have that basis uncontracted, and SBKJC core potentials, after Huo and Kim (Chem. Phys. Lett. 319, 576). Ionisation from those cores is left out.", "on_G₀W₀'s_levels": "The same sum, on ωB97X-D3(BJ)'s orbitals in that basis, with their binding energies from PySCF's G₀W₀ (density-fitted, by analytic continuation), and with no level moved. Each estimates a band of the photoelectron spectrum, without spin–orbit coupling, though beyond about 20 eV a real band often breaks up into satellites. Levels that DFT puts deeper than 40 eV only keep DFT's energies, and are marked so. A level's make-up is Löwdin's, in the free atoms' orbitals. Each spin has levels of its own, which only roughly stand for the ion's multiplets.", "dipole_and_polarisability": "ωB97M-V without its VV10 term, in PySCF, with all electrons in x2c-TZVPPall and diffuse functions. The polarisability is the electronic part alone, from the dipole in small static fields."}, "checks_against_measurements": ["On 1 measured peak cross section of a transition metal's compound, BEB on Hartree–Fock's levels is off by 0.30 Å² (2.0%), but that is too few to judge. BEB on G₀W₀'s levels is off by 9.7%.", "The rates, and the cross sections away from the peak, aren't checked.", "On 23 measured first photoelectron bands of transition metals' compounds (mostly closed shells), G₀W₀ is off by a mean of 0.25 eV (2.6%) and at most 0.7 eV, which passes the limit of 5% that was set beforehand. Their deeper levels aren't checked.", "On 16 measured polarisabilities (of hydrides, halides, three metallocenes and OsO4), ωB97M-V is off by a mean of 0.31 Å³ (3.6%), which passes the limit of 6% that was set beforehand, as do its trends. It had no case like this one, so this counts as unchecked."], "vertical_ionisation_energy_eV": {"ωB97M-V": 8.35, "PBE0-D3(BJ)": 8.39, "r²SCAN-D4": 8.42, "B2GP-PLYP-D3(BJ)": 8.23, "CCSD(T)": 8.35}, "Hartree–Fock_orbitals_[binding_eV,kinetic_eV,electrons]": [[9.3, 34.3, 1, "moved to the ionisation energy"], [10.8, 27.5, 1], [11.1, 26.9, 1], [11.6, 18.0, 2], [12.0, 30.8, 1], [12.6, 24.0, 1], [13.4, 41.5, 1], [13.4, 46.2, 2], [14.7, 54.2, 1], [15.9, 58.2, 1], [16.3, 67.7, 1], [16.5, 59.8, 2], [27.6, 14.4, 2], [32.7, 80.9, 1], [35.2, 85.9, 1], [48.9, 51.4, 2], [51.9, 49.7, 1], [55.3, 49.6, 3], [81.7, 33.1, 1], [85.9, 32.5, 1], [560.8, 794.6, 2]], "BEB_cross_section_Å²": {"10 eV": 0.164, "12 eV": 0.526, "15 eV": 1.86, "20 eV": 4.14, "30 eV": 6.99, "50 eV": 9.12, "70 eV": 9.54, "100 eV": 9.26, "200 eV": 7.39, "500 eV": 4.37, "1000 eV": 2.66}, "its_peak": {"eV": 72, "Å²": 9.54}, "BEB_rate_coefficient_for_Maxwellian_electrons_m³_per_s": {"kT = 2 eV": {"value": 3.4e-16, "with_the_methods'_highest_and_lowest_ionisation_energies": [3.3e-16, 3.5e-16]}, "kT = 3 eV": {"value": 2.5e-15, "with_the_methods'_highest_and_lowest_ionisation_energies": [2.5e-15, 2.5e-15]}, "kT = 5 eV": {"value": 1.5e-14, "with_the_methods'_highest_and_lowest_ionisation_energies": [1.5e-14, 1.5e-14]}, "kT = 10 eV": {"value": 7.2e-14, "with_the_methods'_highest_and_lowest_ionisation_energies": [7.2e-14, 7.3e-14]}}, "on_G₀W₀'s_levels": {"G₀W₀_levels_[binding_eV,kinetic_eV,electrons,make-up]": [[8.5, 35.1, 1, "38% Mo 5s, 33% Mo 4d"], [9.9, 44.0, 2, "62% Mo 4d, 31% Br 4p"], [11.0, 21.6, 1, "91% Br 4p"], [11.1, 19.1, 1, "91% Br 4p"], [11.2, 26.5, 1, "77% Br 4p"], [11.5, 30.1, 1, "57% Br 4p, 40% Mo 4d"], [11.8, 29.5, 1, "72% Br 4p"], [12.1, 30.7, 1, "63% Br 4p, 20% Mo 4d"], [13.6, 56.1, 4, "66% O 2p, 26% Mo 4d"], [13.8, 58.4, 1, "61% O 2p, 31% Mo 4d"], [14.3, 56.2, 1, "52% O 2p, 31% Mo 4d"], [23.8, 14.8, 2, "92% Br 4s"], [28.3, 84.6, 2, "81% O 2s"], [45.4, 50.9, 2, "100% Mo 4p", "DFT's"], [47.8, 50.0, 3, "97% Mo 4p", "DFT's"], [48.5, 49.5, 1, "93% Mo 4p", "DFT's"], [73.3, 33.2, 1, "98% Mo 4s", "DFT's"], [75.0, 33.1, 1, "98% Mo 4s", "DFT's"], [524.2, 793.9, 2, "100% O 1s", "DFT's"]], "BEB_cross_section_Å²": {"10 eV": 0.151, "12 eV": 0.757, "15 eV": 2.44, "20 eV": 5.05, "30 eV": 8.18, "50 eV": 10.5, "70 eV": 10.9, "100 eV": 10.5, "200 eV": 8.32, "500 eV": 4.9, "1000 eV": 2.97}, "its_peak": {"eV": 70, "Å²": 10.9}, "BEB_rate_coefficient_for_Maxwellian_electrons_m³_per_s": {"kT = 2 eV": 4.3e-16, "kT = 3 eV": 3.2e-15, "kT = 5 eV": 1.8e-14, "kT = 10 eV": 8.6e-14}, "agreement": "Its first level, at 8.47 eV, is 1% above ωB97M-V's vertical ionisation energy. Its peak is 14% above that on Hartree–Fock's levels, and its rate at kT = 3 eV is 27% above theirs."}, "in_ωB97M-V": {"dipole_moment_D": 1.65, "mean_polarisability_Å³": 10.4}, "atoms_in_ωB97X-D3(BJ)_Å": "Mo 0.000 0.000 0.000; O -1.606 -0.150 0.393; Br 1.453 -1.017 -1.652", "run_times": ["ωB97X-D3(BJ) relaxations of a neutral species, with its vibrations, and its single points in four functionals and with spin–orbit coupling, and its ions at that structure, its Hartree–Fock orbitals and its dipole in small fields, in PySCF (3 atoms): 685 s on 4 vCPUs (AMD EPYC).", "ωB97X-D3(BJ) single points of a neutral and its cation, with the neutral's Hartree–Fock orbitals and G0W0 levels, in PySCF (3 atoms): 76 s on 4 vCPUs (Intel Xeon)."]}